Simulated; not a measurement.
{"formula": "FeP4O12", "space_group": "C2/c", "property": "band gap", "method": {"name": "HSE06, without phonons or spin–orbit coupling", "program": "dft", "known_error": "In our tests on 44 magnetic insulators of 3d metals, HSE06 missed the measured gap, mostly an edge of absorption, by 0.7 eV on average, and was usually too wide."}, "notes": ["Those differ slightly, which adds to the error of any difference between the runs, and can by itself fail a check.", "Whether the gap is direct is judged in the zone of the magnetic cell, which is twice as large as the crystal's primitive cell and folds its bands.", "HSE06 can hold up moments and open a false gap in a compound that is really a metal, as many with one d electron or a mixed valence are.", "The remaining notes are on the crystal's structure and ground state.", "r²SCAN+U can choose the wrong magnetic order, or give one to a crystal that really has none."], "structure": {"cell": {"a": 8.321, "b": 11.791, "c": 9.202, "beta": 95.61}, "sites": [["Fe", "4e", 0, 0.1115, 0.25], ["P", "8f", 0.0466, 0.3399, 0.4688], ["P", "8f", 0.2422, 0.0435, 0.9975], ["O", "8f", 0.0789, 0.3109, 0.6249], ["O", "8f", 0.0876, 0.2481, 0.3648], ["O", "8f", 0.1296, 0.0054, 0.3785], ["O", "8f", 0.1348, 0.3777, 0.0789], ["O", "8f", 0.1429, 0.4497, 0.4222], ["O", "8f", 0.1727, 0.1095, 0.1138]], "relaxed_in": "r²SCAN+U (U = 2.5 eV on Fe)", "starting_structure": "a calculated one from the Alexandria database"}, "values": {"band_gap_eV": 0.34, "gap_type": "direct", "least_direct_gap_eV": 0.34, "sizes_of_the_largest_moments_within_atomic_spheres_μB": {"Fe": 4.12, "O": 0.25}}, "ground_state": {"method": "r²SCAN+U", "program": "dft", "energy_above_hull_meV_per_atom": 104, "band_gap_eV": 0.15, "magnetic_order": "antiferromagnetic"}, "run_times": {"this_property": ["HSE06 single point with band energies, 2 runs (68 atoms, 8 k-points, spin-polarised): 1.7 min (bands at 4 k-points) and 2.4 min (bands at 5 k-points) on 32 vCPUs (AMD EPYC).", "PBEsol+U single point, 2 runs (68 atoms, 4 k-points, spin-polarised): 24 s each on 4 vCPUs (AMD EPYC).", "PBEsol+U search for the lowest filling of the orbitals (68 atoms, 4 k-points, spin-polarised, light settings): 1.8 min on 4 vCPUs (AMD EPYC).", "HSE06 single point with band energies (68 atoms, 8 k-points, bands at 4 k-points, spin-polarised): 27 min on 32 vCPUs (AMD EPYC).", "Together these used 17 vCPU-hours."]}}